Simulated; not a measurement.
{"material": "amorphous SiO₂/largely crystalline HfO₂ with an oxide layer of 75% Ga and 25% La", "family": "dipole layers between amorphous silica and largely crystalline hafnia", "design": {"dopant": "Ga", "codopant": "La", "share": 25}, "added_cations_1e14_per_cm2": {"Ga": 5.44, "La": 1.81}, "method": "Learned potentials made this structure. NEP89 quenched the two films, and PET-MAD relaxed them, and then, with every mass set to 25 u, melted the middle of the stack at 5000 K, held it at 3200 K for 4.5 ps, cooled it to 1400 K in 9 ps and then to 100 K, and relaxed it. r²SCAN at 500 eV (PAW, Γ point, dipole correction) then relaxed it for up to 12 steps, towards 0.12 eV/Å. Atoms tagged 0 stayed where the potentials put them, and those tagged 2 moved as one body. The undoped stacks' and crystalline oxides' values were calculated beforehand in the DFT code, with the same PAW files. A threshold shift is the vacuum step of a blank, which is the same stack with a layer of HfO₂, less this stack's.", "check_against_measurements": "This method missed its check: for six elements, differences between mean shifts were 0.32 V off, where 0.25 was allowed and predicting no change gives 0.44. That supports a large change's direction, and not its size. The other quantities are unchecked. No measured shift was compared for Ga.", "limits": "There is no silicon channel, gate metal or fixed charge, and the layer was put at the interface by hand. The potentials have no explicit long-range electrostatics. PET-MAD's energies favour large dipoles more than r²SCAN's do, so it probably exaggerates differences between layers. The slab's free faces can set its gap. The melt's height is fixed by an assumed volume for each oxide, which the added thickness mostly repeats.", "note": "This is one small glass. Its step scatters from glass to glass by 0.6 to 1.2 V, depending on the layer, so only the mean of many is a prediction. A state's shares are as the DFT code divides it among the atoms, and another division would give other shares.", "zero_of_the_shifts": "The blank only adds HfO₂ to HfO₂, which should shift nothing, yet its vacuum step lies 0.26 ± 0.05 V from that of the stack with no layer, for an unknown cause. So the zero of these shifts is unsure by about that much, and those from the blank were mostly more negative than the measured ones. This layer's mean shift is negative from the blank and positive from the stack with no layer, so the calculation doesn't show which way it moves a threshold.", "threshold_shift_of_all_cells_V": {"mean": -0.151, "standard_error": 0.07, "cells": 128, "mean_from_the_stack_with_no_layer": 0.114}, "r2SCAN": {"vacuum_step_hafnia_less_silica_eV": -2.187, "slab_gap_eV": 3.996, "highest_filled_state_shares": {"O": 0.95, "Si": 0.03, "Hf": 0.01, "Ga": 0.0, "La": 0.0}, "lowest_empty_state_shares": {"O": 0.41, "Si": 0.0, "Hf": 0.57, "Ga": 0.02, "La": 0.0}, "threshold_shift_V": 0.764, "largest_force_left_eV_per_angstrom": 0.118, "dopants": {"Ga": {"effective_coordination_number": 4.36, "oxygen_bond_angstrom": 1.902, "share_of_its_oxygens_on_Si": 0.29, "share_of_its_oxygens_on_Hf": 0.71}, "La": {"effective_coordination_number": 5.67, "oxygen_bond_angstrom": 2.427, "share_of_its_oxygens_on_Si": 0.4, "share_of_its_oxygens_on_Hf": 0.6}}, "Si_O_Si_bridges": 43, "oxygens_on_one_Si": 10, "O_O_bonds": 0}, "structure_from_the_learned_potentials": {"cell_angstrom": [10.5, 10.5, 29.0], "elements": "O O Si O O O O O O Si Si O Si Si Si O O O Si O O O Si O O O Si Si O O Si O O O Si O Si O O Si O O O O O Si O Si O Si Si O O Si Si Si O O O O O Si O O O O Si Si O O O O Hf Hf O Hf O O Hf O Hf O O Hf Hf O Hf O Hf O O O O O O Hf O O O O O Hf O Hf O O Hf Hf O O Hf O O O O O O O O O Hf O O O O Hf O O Hf Hf Hf O O Hf O Hf Hf O O O O O Hf O O Ga O Ga O O O O O O O Ga Ga Ga La La O Ga O O", "tags": "10000100011111010100010000011110100100011101110110011100100100010010101011121212111122212122221111112211112121212221212212112212111122222222112211111111111111111111", "positions_angstrom": [[4.997, 4.326, 10.184], [2.27, 1.735, 8.472], [4.449, 5.534, 6.274], [8.019, 7.15, 5.282], [8.524, 3.012, 6.506], [10.325, 5.662, 10.451], [5.318, 6.712, 5.534], [0.569, 9.319, 8.722], [6.514, 10.289, 7.772], [2.821, 0.692, 9.697], [2.237, 9.004, 11.541], [5.802, 8.972, 9.841], [1.52, 3.311, 12.414], [0.947, 1.38, 14.66], [6.81, 8.898, 8.59], [7.582, 0.182, 14.151], [5.598, 1.404, 5.909], [8.336, 9.01, 9.204], [6.651, 0.181, 6.174], [6.735, 7.722, 7.48], [9.37, 0.597, 7.926], [5.301, 1.519, 14.103], [8.494, 4.187, 7.619], [1.124, 5.967, 8.397], [9.398, 8.479, 6.973], [2.342, 7.92, 7.251], [1.857, 1.486, 6.884], [9.832, 4.1, 10.264], [4.322, 0.876, 10.336], [3.15, 6.149, 20.075], [7.662, 3.794, 12.432], [7.057, 4.287, 8.319], [4.138, 5.85, 12.146], [2.818, 5.676, 6.18], [5.484, 4.293, 8.664], [3.052, 3.358, 11.791], [4.62, 2.615, 6.407], [8.17, 0.663, 5.737], [8.886, 5.684, 7.203], [5.018, 9.965, 10.881], [1.808, 8.735, 13.063], [6.102, 6.629, 13.969], [1.88, 10.378, 6.652], [3.876, 9.018, 11.524], [0.457, 3.3, 11.147], [1.259, 6.295, 9.986], [4.791, 5.529, 7.87], [3.702, 4.683, 11.087], [6.096, 10.476, 11.989], [1.972, 9.331, 7.886], [1.638, 6.504, 6.931], [8.375, 3.944, 10.98], [2.046, 2.061, 15.655], [5.206, 5.438, 13.283], [9.27, 1.555, 6.602], [6.573, 7.714, 5.86], [1.611, 7.761, 10.608], [0.367, 1.914, 6.325], [4.869, 4.063, 5.675], [7.508, 2.196, 12.718], [4.868, 2.918, 8.008], [9.285, 6.987, 6.32], [3.149, 9.836, 8.878], [6.145, 4.356, 12.548], [9.59, 3.572, 8.647], [6.321, 9.27, 5.387], [6.486, 1.002, 13.169], [9.541, 9.507, 8.229], [1.867, 0.027, 10.897], [3.066, 2.214, 6.087], [2.506, 5.333, 10.281], [0.346, 6.641, 5.929], [5.051, 2.329, 19.513], [8.442, 2.386, 19.738], [1.711, 3.451, 18.788], [3.147, 0.652, 22.181], [6.624, 1.033, 19.971], [8.397, 9.744, 21.702], [6.751, 10.377, 17.975], [6.646, 7.339, 23.715], [9.952, 10.038, 18.066], [8.583, 7.519, 15.039], [6.138, 8.838, 16.173], [1.715, 8.591, 15.081], [10.147, 5.9, 22.192], [3.143, 4.525, 23.666], [8.4, 3.235, 23.288], [9.172, 5.099, 16.043], [4.898, 8.486, 23.286], [2.866, 8.641, 19.425], [1.398, 7.016, 21.9], [4.896, 1.77, 21.895], [4.898, 7.018, 21.897], [3.145, 9.776, 23.649], [0.896, 6.711, 15.258], [8.506, 7.397, 19.673], [7.997, 9.086, 18.723], [10.221, 1.336, 20.119], [6.51, 5.6, 16.211], [8.545, 6.453, 17.964], [10.146, 7.338, 23.715], [3.147, 5.899, 22.192], [1.316, 0.459, 18.216], [2.933, 5.011, 18.286], [4.944, 1.098, 17.826], [6.588, 6.733, 20.053], [6.646, 5.902, 22.189], [3.286, 10.17, 18.19], [10.151, 2.085, 23.709], [9.29, 3.648, 18.433], [8.397, 8.489, 23.287], [4.464, 6.609, 17.838], [8.402, 4.494, 21.709], [1.401, 1.769, 21.89], [1.393, 9.741, 21.702], [0.052, 8.61, 16.803], [6.649, 9.781, 23.658], [10.296, 8.707, 19.528], [4.902, 9.742, 21.703], [10.152, 4.528, 23.666], [1.267, 7.348, 19.694], [3.147, 2.082, 23.715], [6.8, 3.532, 19.186], [10.11, 6.236, 20.191], [4.893, 4.492, 21.71], [4.896, 3.235, 23.29], [7.295, 2.806, 16.273], [6.648, 4.528, 23.66], [7.675, 4.49, 17.489], [4.747, 7.53, 19.63], [5.125, 7.107, 15.95], [4.418, 3.657, 18.205], [8.396, 7.018, 21.898], [10.149, 0.65, 22.182], [6.647, 2.088, 23.711], [1.397, 8.485, 23.287], [6.647, 0.653, 22.184], [3.15, 7.336, 23.718], [10.146, 9.779, 23.657], [8.398, 1.769, 21.896], [9.991, 2.046, 15.191], [3.24, 1.226, 19.946], [1.4, 3.234, 23.288], [1.397, 4.49, 21.707], [3.407, 7.192, 14.935], [8.279, 1.48, 15.473], [0.748, 10.33, 14.867], [2.404, 5.573, 14.69], [8.468, 1.096, 18.273], [3.038, 9.372, 16.461], [5.215, 9.237, 18.742], [1.444, 4.5, 13.525], [2.615, 4.65, 16.34], [1.293, 6.256, 18.08], [8.366, 10.299, 16.43], [9.869, 6.889, 16.436], [7.819, 5.824, 14.729], [1.443, 1.84, 19.61], [4.355, 2.75, 15.739], [0.438, 3.693, 16.672], [1.254, 1.889, 13.155], [7.699, 9.092, 15.181], [4.321, 4.762, 14.471], [8.464, 4.635, 13.534]]}, "structure_after_r2SCAN": {"cell_angstrom": [10.5, 10.5, 29.0], "elements": "O O Si O O O O O O Si Si O Si Si Si O O O Si O O O Si O O O Si Si O O Si O O O Si O Si O O Si O O O O O Si O Si O Si Si O O Si Si Si O O O O O Si O O O O Si Si O O O O Hf Hf O Hf O O Hf O Hf O O Hf Hf O Hf O Hf O O O O O O Hf O O O O O Hf O Hf O O Hf Hf O O Hf O O O O O O O O O Hf O O O O Hf O O Hf Hf Hf O O Hf O Hf Hf O O O O O Hf O O Ga O Ga O O O O O O O Ga Ga Ga La La O Ga O O", "tags": "10000100011111010100010000011110100100011101110110011100100100010010101011121212111122212122221111112211112121212221212212112212111122222222112211111111111111111111", "positions_angstrom": [[4.995, 4.314, 10.177], [2.27, 1.735, 8.472], [4.449, 5.534, 6.274], [8.019, 7.15, 5.282], [8.524, 3.012, 6.506], [10.334, 5.623, 10.462], [5.318, 6.712, 5.534], [0.569, 9.319, 8.722], [6.514, 10.289, 7.772], [2.826, 0.686, 9.698], [2.244, 8.975, 11.517], [5.773, 8.926, 9.81], [1.535, 3.188, 12.368], [1.035, 1.254, 14.609], [6.81, 8.898, 8.59], [7.696, 0.064, 14.056], [5.598, 1.404, 5.909], [8.334, 9.017, 9.206], [6.651, 0.181, 6.174], [6.735, 7.722, 7.48], [9.37, 0.597, 7.926], [5.42, 1.387, 14.067], [8.494, 4.187, 7.619], [1.124, 5.967, 8.397], [9.398, 8.479, 6.973], [2.342, 7.92, 7.251], [1.857, 1.486, 6.884], [9.846, 4.064, 10.248], [4.329, 0.85, 10.343], [3.328, 5.949, 19.988], [7.701, 3.679, 12.364], [7.057, 4.287, 8.319], [4.137, 5.733, 12.165], [2.818, 5.676, 6.18], [5.484, 4.293, 8.664], [3.048, 3.248, 11.699], [4.62, 2.615, 6.407], [8.17, 0.663, 5.737], [8.886, 5.684, 7.203], [5.017, 9.925, 10.855], [1.833, 8.655, 13.036], [6.173, 6.506, 13.903], [1.88, 10.378, 6.652], [3.881, 8.985, 11.513], [0.448, 3.231, 11.13], [1.258, 6.27, 9.984], [4.791, 5.529, 7.87], [3.684, 4.613, 11.065], [6.143, 10.377, 11.936], [1.972, 9.331, 7.886], [1.638, 6.504, 6.931], [8.378, 3.89, 10.917], [2.152, 1.944, 15.57], [5.269, 5.313, 13.231], [9.27, 1.555, 6.602], [6.573, 7.714, 5.86], [1.61, 7.739, 10.585], [0.367, 1.914, 6.325], [4.869, 4.063, 5.675], [7.576, 2.078, 12.615], [4.868, 2.918, 8.008], [9.285, 6.987, 6.32], [3.149, 9.836, 8.878], [6.188, 4.235, 12.483], [9.59, 3.572, 8.647], [6.321, 9.27, 5.387], [6.583, 0.885, 13.103], [9.541, 9.507, 8.229], [1.874, 0.005, 10.89], [3.066, 2.214, 6.087], [2.492, 5.297, 10.289], [0.346, 6.641, 5.929], [5.229, 2.131, 19.409], [8.612, 2.202, 19.622], [1.862, 3.269, 18.676], [3.324, 0.443, 22.077], [6.804, 0.839, 19.876], [8.574, 9.534, 21.598], [6.914, 10.172, 17.864], [6.823, 7.129, 23.612], [10.105, 9.86, 17.944], [8.678, 7.375, 14.926], [6.269, 8.702, 16.081], [1.8, 8.438, 15.038], [10.324, 5.69, 22.088], [3.32, 4.316, 23.562], [8.577, 3.026, 23.185], [9.255, 4.95, 15.939], [5.075, 8.277, 23.183], [3.059, 8.452, 19.36], [1.575, 6.806, 21.796], [5.072, 1.561, 21.792], [5.074, 6.808, 21.794], [3.322, 9.567, 23.545], [0.997, 6.538, 15.179], [8.687, 7.228, 19.576], [8.182, 8.927, 18.638], [10.392, 1.162, 20.021], [6.623, 5.481, 16.151], [8.714, 6.307, 17.869], [10.322, 7.128, 23.611], [3.324, 5.69, 22.089], [1.486, 0.252, 18.129], [3.1, 4.837, 18.202], [5.112, 0.907, 17.73], [6.768, 6.528, 19.952], [6.823, 5.693, 22.086], [3.472, 9.971, 18.117], [10.328, 1.876, 23.605], [9.418, 3.49, 18.327], [8.574, 8.28, 23.183], [4.607, 6.436, 17.745], [8.579, 4.285, 21.606], [1.578, 1.56, 21.786], [1.569, 9.532, 21.598], [0.179, 8.434, 16.682], [6.826, 9.572, 23.555], [10.48, 8.524, 19.4], [5.079, 9.533, 21.599], [10.329, 4.318, 23.563], [1.444, 7.174, 19.61], [3.324, 1.873, 23.612], [6.95, 3.341, 19.106], [10.286, 6.056, 20.096], [5.07, 4.282, 21.606], [5.073, 3.026, 23.187], [7.41, 2.666, 16.196], [6.824, 4.319, 23.557], [7.783, 4.324, 17.399], [4.923, 7.328, 19.529], [5.227, 6.984, 15.856], [4.575, 3.471, 18.128], [8.572, 6.809, 21.794], [10.326, 0.441, 22.079], [6.824, 1.879, 23.608], [1.574, 8.276, 23.183], [6.824, 0.443, 22.08], [3.326, 7.126, 23.614], [10.323, 9.57, 23.554], [8.575, 1.56, 21.792], [10.093, 1.93, 15.142], [3.406, 1.037, 19.854], [1.577, 3.025, 23.184], [1.574, 4.281, 21.603], [3.498, 7.058, 14.862], [8.396, 1.335, 15.409], [0.86, 10.211, 14.889], [2.518, 5.44, 14.613], [8.644, 0.932, 18.146], [3.182, 9.178, 16.399], [5.395, 9.031, 18.643], [1.514, 4.342, 13.513], [2.756, 4.516, 16.272], [1.474, 6.098, 18.004], [8.495, 10.127, 16.317], [9.954, 6.738, 16.307], [7.897, 5.686, 14.652], [1.611, 1.647, 19.476], [4.444, 2.596, 15.685], [0.567, 3.617, 16.573], [1.287, 1.748, 13.087], [7.81, 8.955, 15.05], [4.434, 4.63, 14.44], [8.521, 4.486, 13.471]]}, "run_times": ["melt and quench of 2 cells with the learned potential PET-MAD, 64 runs (164 atoms): 2,254 to 5,695 s each on 4 vCPUs (AMD EPYC, Intel Xeon).", "r²SCAN relaxation, 128 runs (164 atoms): 129 to 1,368 s each on 16 vCPUs (AMD EPYC, Intel Xeon).", "HSE06 single point, 4 runs (164 atoms): 398 to 776 s each on 16 vCPUs (AMD EPYC)."]}